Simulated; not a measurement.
{"formula": "Zr4Co2N", "space_group": "Fd-3m", "property": "Bader charges", "method": {"name": "r²SCAN, with Bader's analysis of the density", "program": "our DFT code", "known_error": "In our tests on over 100 crystals, our DFT code's and VASP's mean charges of an element differed by 0.01 e in the median, and by about 0.3 e at most, in perchlorates, where our DFT code's match a calculation with all the electrons."}, "notes": ["Sites are numbered by element in the order of the structure's list, and are given only where an element's atoms differ by 0.05 e or more.", "A Bader charge is not an oxidation state: in a salt it's usually smaller, and in an alloy it also counts how the atoms share the space.", "Our own script averages the atoms' charges, and gives any maximum of the density on a bond between two like atoms of a non-metal or metalloid to those atoms.", "Electrons between the atoms, as in an electride, count as an atom's unless the density has a maximum there.", "The remaining notes are on the crystal's structure and ground state.", "r²SCAN can give a metal moments that are too large, or that the real one lacks, and can choose the wrong order."], "values": {"mean_charges_e": {"Zr": 1.29, "Co": -1.62, "N": -1.91}, "charges_of_unlike_sites_e": {"Zr1": 1.02, "Zr2": 1.38}, "mean_basin_volumes_Å3": {"Zr": 15.0, "Co": 20.2, "N": 12.0}}, "structure": {"origin_choice": 2, "cell": {"a": 12.167}, "sites": [["Zr", "16c", 0, 0, 0], ["Zr", "48f", 0.4396, 0.125, 0.125], ["Co", "32e", 0.2096, 0.2096, 0.2096], ["N", "16d", 0.5, 0.5, 0.5]], "relaxed_in": "r²SCAN", "starting_structure": "a calculated one from the Materials Project"}, "ground_state": {"method": "r²SCAN", "program": "our DFT code", "energy_above_hull_meV_per_atom": 55, "magnetic_order": "antiferromagnetic"}, "run_times": {"this_property": ["Our DFT code, r²SCAN single point with Bader charges (28 atoms, 6×6×6 k-mesh, spin-polarised): 1.9 min on 16 vCPUs (AMD EPYC)."]}}